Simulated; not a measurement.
{"series": "Capture at the levels of Zn_Al–Zn_Al in α-Al₂O₃", "what_changes": "the charge", "about": "These values are gathered from the members' own records, and the series may have further members that aren't given here. A pair of members is compared in the methods that have both. The methods disagree on it if two put it in opposite orders, each by more than any stated margin, and it's otherwise too close to tell if one is within that margin. Signs are counted likewise. A percentage is null where the mean size is within the margin. Agreement between methods doesn't show that they're right.", "quantities": [{"quantity": "the level above the valence band, in eV", "methods_and_checks": ["DFT, in supercells of 120 to 224 sites, with the screened hybrid HSE06, r²SCAN with 1/ε∞ of exact exchange (DD-r²SCAN), the middle-range hybrid HISS and plain r²SCAN. Each has its own band edges and its own curves, along the line between the two charges' minima. A small v is a vacancy. HSE06's levels passed their lab check, missing 55 measured ones, mostly in Si, Ge and GaN, by 0.13 eV on average (10% of the gap), while HISS's and r²SCAN's failed it. HSE06's differences within a host missed by 0.14 eV, nearly their own mean size, its only three in oxides were about 0.4 eV too shallow, and no gate oxide or silicon nitride was checked."], "members": [{"member": "(+2/+1)", "note": "Its own record has further notes. It's outside the gap in r²SCAN.", "HSE06": 0.24, "DD-r²SCAN": 1.12, "HISS": 0.59, "r²SCAN": -0.23}, {"member": "(+1/0)", "note": "Its own record has further notes.", "HSE06": 0.61, "DD-r²SCAN": 1.59, "HISS": 1.05, "r²SCAN": 0.26}, {"member": "(0/-1)", "note": "Its own record has further notes.", "HSE06": 0.98, "HISS": 1.47, "r²SCAN": 0.7}, {"member": "(-1/-2)", "note": "Its own record has further notes.", "HSE06": 1.73, "DD-r²SCAN": 2.63, "HISS": 2.11, "r²SCAN": 1.46}]}, {"quantity": "the mean of the two charges' relaxation energies, in eV", "methods_and_checks": ["DFT, in supercells of 120 to 224 sites, with the screened hybrid HSE06, r²SCAN with 1/ε∞ of exact exchange (DD-r²SCAN), the middle-range hybrid HISS and plain r²SCAN. Each has its own band edges and its own curves, along the line between the two charges' minima. A small v is a vacancy. These missed their lab check: 20 in HSE06, mostly in GaN, were too large by 0.17 eV on average (53% of their mean), as an offset and not a factor, though changes within a host were good to 28%."], "members": [{"member": "(+2/+1)", "note": "Its own record has further notes. r²SCAN's rests on an extended curve.", "HSE06": 0.74, "DD-r²SCAN": 1.2, "HISS": 1.15, "r²SCAN": 0.49}, {"member": "(+1/0)", "note": "Its own record has further notes.", "HSE06": 0.71, "DD-r²SCAN": 1.23, "HISS": 1.18, "r²SCAN": 0.52}, {"member": "(0/-1)", "note": "Its own record has further notes.", "HSE06": 0.73, "DD-r²SCAN": 1.42, "HISS": 1.38, "r²SCAN": 0.56}, {"member": "(-1/-2)", "note": "Its own record has further notes.", "HSE06": 0.86, "DD-r²SCAN": 1.25, "HISS": 1.21, "r²SCAN": 0.72}], "agreement": {"margin": 0.03, "all methods": {"on_each_member's_sign": {"agree": 4, "disagree": 0}, "on_each_pair's_order": {"too_close_to_tell": 4}}, "DD-r²SCAN against HSE06": {"on_each_member's_sign": {"agree": 4, "disagree": 0}, "on_each_pair's_order": {"too_close_to_tell": 4}, "mean_difference": 0.515, "mean_absolute_difference_as_percent_of_the_mean_size": 67.8, "mean_absolute_difference_in_changes_between_members_as_percent_of_their_mean_size": 208.7}, "HISS against HSE06": {"on_each_member's_sign": {"agree": 4, "disagree": 0}, "on_each_pair's_order": {"too_close_to_tell": 4}, "mean_difference": 0.47, "mean_absolute_difference_as_percent_of_the_mean_size": 61.8, "mean_absolute_difference_in_changes_between_members_as_percent_of_their_mean_size": 208.7}, "r²SCAN against HSE06": {"on_each_member's_sign": {"agree": 4, "disagree": 0}, "on_each_pair's_order": {"agree": 3, "disagree": 0, "too_close_to_tell": 3}, "mean_difference": -0.187, "mean_absolute_difference_as_percent_of_the_mean_size": 24.7, "mean_absolute_difference_in_changes_between_members_as_percent_of_their_mean_size": 76.1}}}, {"quantity": "the classical barrier to capturing a hole, in eV, where the level is in the gap and the curves give one under 2.5", "methods_and_checks": ["DFT, in supercells of 120 to 224 sites, with the screened hybrid HSE06, r²SCAN with 1/ε∞ of exact exchange (DD-r²SCAN), the middle-range hybrid HISS and plain r²SCAN. Each has its own band edges and its own curves, along the line between the two charges' minima. A small v is a vacancy. These missed their lab check: half of 16 in HSE06 were 0.12 to 2.3 eV where the measured activation energy is under 0.09, so a high one doesn't show that the real capture is slow."], "members": [{"member": "(+2/+1)", "note": "Its own record has further notes. HISS's rests on an extended curve. In DD-r²SCAN the carrier moves to other atoms on the way to the valence band, and the curves follow it.", "HSE06": 0.08, "DD-r²SCAN": 0.0, "HISS": 0.09}, {"member": "(+1/0)", "note": "Its own record has further notes.", "HSE06": 0.0, "r²SCAN": 0.03}, {"member": "(0/-1)", "note": "Its own record has further notes. HSE06's, DD-r²SCAN's, HISS's and r²SCAN's rest on an extended curve.", "HSE06": 0.04, "HISS": 0.01, "r²SCAN": 0.01}, {"member": "(-1/-2)", "note": "Its own record has further notes. DD-r²SCAN's rests on an extended curve."}]}]}